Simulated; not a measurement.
{"formula": "CsTl2MgCl5", "space_group": "Immm", "property": "relaxed structure and formation energy", "method": {"name": "r²SCAN+rVV10", "program": "our DFT code"}, "notes": ["A learned potential took the relaxation's first steps, and DFT finished it. No distortion of lower symmetry was looked for, except any that an order of spins or orbitals brings, so the crystal may be unstable against one.", "The values with spin–orbit coupling rest on a further run, with no atom moved. All the others leave it out. In our tests on six compounds, our DFT code and VASP differed by 0.01 eV per atom on average in the coupling's effect on the formation energy.", "The hull is built from a list of measured and predicted phases of these elements, in the same method. Most of those were relaxed by a learned potential and then loosely by DFT, which in a few left the potential's cell as it was.", "Without spin–orbit coupling, which lowers free atoms of Tl, Pb, Bi and Po, the cohesive energy is too high.", "A label such as Cl1 counts that element's sites, in the structure's order.", "The formation energy is relative to bcc Cs, hcp Tl, hcp Mg and Cl₂ molecules.", "Our list of phases has no other structure of this formula, so none was compared.", "Without spin–orbit coupling, the gap in r²SCAN+rVV10 of a halide of Tl or Pb is typically about 10% too narrow.", "With spin–orbit coupling a gap in r²SCAN+rVV10 is usually too narrow, so it needn't be nearer the real one than the gap without."], "values": {"formation_energy_eV_per_atom": -1.815, "energy_above_hull_meV_per_atom": 32, "cohesive_energy_eV_per_atom": 3.35, "band_gap_eV": 4.1, "gap_is_direct": true, "least_direct_gap_eV": 4.1, "density_g_per_cm3": 4.56, "volume_Å3_per_atom": 30.04, "magnetic_order": "none", "formation_energy_with_spin_orbit_eV_per_atom": -1.774, "band_gap_with_spin_orbit_eV": 3.83, "least_direct_gap_with_spin_orbit_eV": 3.83, "dimensions_of_bonding": 3, "is_polar": false, "nearest_neighbours_Å": {"Mg–Cl": 2.45, "Tl–Cl": 3.12, "Cs–Cl": 3.62}, "neighbours": {"Cs": "10 Cl (8 at 3.62 and 2 at 3.70 Å)", "Tl": "7 Cl (1 at 3.12, 2 at 3.20 and 4 at 3.28 Å)", "Mg": "6 Cl (2 at 2.45 and 4 at 2.52 Å) [MgCl₆ octahedron]", "Cl1": "2 Mg at 2.45 Å (180° apart), 2 Tl at 3.12 Å and 2 Cs at 3.70 Å", "Cl2": "1 Mg at 2.52 Å, 3 Tl (1 at 3.20 and 2 at 3.28 Å) and 2 Cs at 3.62 Å"}, "shortest_distances_of_other_pairs_Å": {"Tl–Mg": 3.96}, "lowest_mixture_of_other_formulas": [{"formula": "CsMgCl3", "space_group": "P6_3/mmc", "share_of_atoms": 0.556, "formation_energy_eV_per_atom": -2.352, "structure_is_from": "the Materials Project"}, {"formula": "TlCl", "space_group": "Pm-3m", "share_of_atoms": 0.444, "formation_energy_eV_per_atom": -1.214, "structure_is_from": "the Materials Project"}], "energy_above_that_mixture_meV_per_atom": 32}, "structure": {"cell": {"a": 4.895, "b": 7.404, "c": 14.92}, "sites": [["Cs", "2a", 0, 0, 0], ["Tl", "4j", 0.5, 0, 0.291], ["Mg", "2c", 0.5, 0.5, 0], ["Cl", "2d", 0.5, 0, 0.5], ["Cl", "8l", 0, 0.2363, 0.3787]], "relaxed_in": "r²SCAN+rVV10", "before_relaxation": {"source": "a calculated one from the Alexandria database", "space_group": "Immm", "cell": {"a": 5.002, "b": 7.635, "c": 15.145}, "sites": [["Cs", "2a", 0, 0, 0], ["Tl", "4j", 0.5, 0, 0.2922], ["Mg", "2c", 0.5, 0.5, 0], ["Cl", "2d", 0.5, 0, 0.5], ["Cl", "8l", 0, 0.2316, 0.3793]]}}, "notes_on_the_results": {"notes": ["Through its 7 Cl, Tl shares faces with 2 Mg, edges with 6 Tl, and corners with 1 Tl and 2 Mg. Through its 6 Cl, Mg shares faces with 4 Tl, and corners with 4 Tl and 2 Mg (Mg–Cl–Mg 180°). That count leaves out Cs.", "No moments survive from a start with parallel spins.", "The band gap is direct, at the zone-boundary point k = (0, 0, 1). Here k is in the reciprocal axes of the conventional cell."], "on_the_method": {"known_error": "On compounds with a large volume per atom in our tests, it missed measured formation enthalpies by 0.06 eV per atom and volumes by 1.7% on average. Its competing phases and elements may have used any of our builds. Put on one zero, their energies agreed within 0.13 meV per atom in nine of ten, but about one magnetic run in fifty ended in another state."}}, "run_times": {"relaxation_and_ground_state": ["The learned potential PET-MAD, first guess at the structure, which DFT may not use (9 atoms): 19 s on 4 vCPUs (Intel Xeon).", "Our DFT code, r²SCAN+rVV10 single point, 2 runs (9 atoms): 11 s (24 k-points) and 13 s (45 k-points, spin-polarised) on 4 vCPUs (Intel Xeon).", "Our DFT code, r²SCAN+rVV10 relaxation (9 atoms, 45 k-points, 6 steps): 19 s on 4 vCPUs (Intel Xeon).", "Our DFT code, r²SCAN+rVV10 relaxation (9 atoms, 135 k-points, 2 steps): 10 s on 16 vCPUs (Intel Xeon).", "Our DFT code, r²SCAN+rVV10 single point with band energies, 2 runs (9 atoms, 45 k-points): 8 s (bands at 4 k-points) and 24 s (bands at 43 k-points) on 4 vCPUs (Intel Xeon).", "Our DFT code, r²SCAN+rVV10+SOC single point with band energies, 2 runs (9 atoms, 24 k-points): 8 s (bands at 9 k-points) and 11 s (with a search for the band edges over many further k-points) on 16 vCPUs (Intel Xeon).", "Together these used 14 vCPU-minutes."]}}